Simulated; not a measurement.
{"formula": "ZnInGaSe4", "space_group": "I-4", "property": "refractive index and optical absorption", "method": {"name": "r²SCAN+rVV10 by independent particles, moved to HSE06's gap, without excitons, local fields, phonons or spin–orbit coupling", "program": "dft", "known_error": "In our tests on 54 crystals with direct gaps over 1.2 eV, it missed the refractive index measured below the gap by 3% on average, while Abbe numbers were about a quarter too high, and absorption near the edge was often only half the measured."}, "notes": ["The onsets share the error of HSE06's gap. In our tests on 150 semiconductors to which it gave 1 to 4 eV, HSE06 missed the measured gap by 0.3 eV on average, and was up to about 1 eV too narrow in ionic ones.", "The remaining notes are on the crystal's structure and ground state.", "The gap in r²SCAN+rVV10 is typically 20 to 30% too narrow, by our tests."], "caution": "Some of these results are doubtful; see the notes after them.", "values": {"refractive_index_at_long_wavelengths": 2.62, "electronic_permittivity": 6.85, "refractive_index_at_589_nm": 2.9, "refractive_index_at_589_nm_by_polarisation": {"across c": 2.92, "along c": 2.84}, "birefringence_at_long_wavelengths": 0.039, "birefringence_at_589_nm": 0.081, "abbe_number": null, "onset_of_direct_absorption_at_1_per_μm_eV": 2.22, "onset_above_band_gap_eV": 0.04, "onset_of_direct_absorption_at_10_per_μm_eV": 3.2, "direct_absorption_at_589_nm_per_μm": 0, "efficiency_of_an_ideal_solar_cell_0.5_μm_thick_by_direct_absorption_percent": 17.5}, "structure": {"cell": {"a": 5.556, "c": 11.401}, "sites": [["Zn", "2a", 0, 0, 0], ["In", "2c", 0, 0.5, 0.25], ["Ga", "2b", 0, 0, 0.5], ["Se", "8g", 0.2193, 0.2733, 0.6261]], "relaxed_in": "r²SCAN+rVV10", "starting_structure": "a calculated one, made by putting other elements into a structure from the Materials Project or the Crystallography Open Database and relaxing it with the learned potential PET-OMat"}, "ground_state": {"method": "r²SCAN+rVV10", "program": "dft", "energy_above_hull_meV_per_atom": 3, "magnetic_order": "none"}, "notes_on_the_results": {"notes": ["Every transition is moved up by 0.48 eV, which makes the least direct gap 2.18 eV, as in HSE06. That is also its band gap.", "The transition across r²SCAN+rVV10's least direct gap, at Γ, is allowed: its Kane energy 2|p|²/m is 7.33 eV, as a mean over polarisations (11 across c and 0.00 along c). That is summed over the 2 transitions within about 0.03 eV of the lowest. Another strong transition lies only 0.08 eV higher, and isn't counted.", "The polarisations' onsets lie close together: their spread, from where one reaches 1 per μm to where all do, is 0.07 eV.", "Up to 9 eV, the mean ε₂, smoothed, has peaks of 6.9 at 3.7 eV and 12 at 5.8 eV.", "The mean index rises by 0.2113 from 656 to 486 nm, for an Abbe number of 9.0, which doesn't count, since the crystal absorbs at or near those wavelengths.", "Sunlight (AM1.5G) offers 10.9 mA/cm² above the band gap of 2.18 eV, of which a film 500 nm thick on a mirror, with no reflection at its front, absorbs 10.1. With only the radiative loss of a perfect absorber with that gap, a film's efficiency would be 17.5%.", "Spin–orbit coupling, which is left out, narrows the least direct gap by 0.14 eV, and may move the onsets by as much. The absorption at 589 nm could then be much stronger."]}, "run_times": {"this_property": ["HSE06 single point (7 atoms, 4×4×4 k-mesh): 20 s on 16 vCPUs (AMD EPYC).", "r²SCAN+rVV10 single point with independent-particle optics, 2 runs (7 atoms, 5×5×5 k-mesh): 31 s (1 k-point for the optics, 13 empty bands) and 2.2 min (33 empty bands) on 4 vCPUs (AMD EPYC).", "Together these used 16 vCPU-minutes."]}}